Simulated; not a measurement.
{"formula": "Zr3Rh4As4", "space_group": "Pm", "property": "band gap", "method": {"name": "HSE06, without phonons or spin–orbit coupling", "program": "dft", "known_error": "In our tests HSE06 closed several narrow gaps, of up to 0.3 eV, and an optical one of 0.75 eV. A zero can also be false where the real crystal has a lower symmetry."}, "structure": {"cell": {"a": 6.501, "b": 3.974, "c": 7.466, "beta": 90.98}, "sites": [["Zr", "1a", 0, 0, 0], ["Zr", "1a", 0.4893, 0, 0.8484], ["Zr", "1b", 0.5463, 0.5, 0.4785], ["Rh", "1a", 0.3952, 0, 0.2241], ["Rh", "1a", 0.8733, 0, 0.6175], ["Rh", "1b", 0.1894, 0.5, 0.731], ["Rh", "1b", 0.6767, 0.5, 0.1064], ["As", "1a", 0.2402, 0, 0.529], ["As", "1a", 0.776, 0, 0.2986], ["As", "1b", 0.2797, 0.5, 0.0641], ["As", "1b", 0.7932, 0.5, 0.7897]], "relaxed_in": "r²SCAN", "starting_structure": "a calculated one from the Open Quantum Materials Database"}, "values": {"band_gap_eV": 0.0}, "ground_state": {"method": "r²SCAN", "program": "dft", "energy_above_hull_meV_per_atom": 89, "band_gap_eV": 0.0, "magnetic_order": "none"}, "run_times": {"this_property": ["HSE06 single point with band energies (11 atoms, 105 k-points, bands at 15 k-points): 98 s on 16 vCPUs (Intel Xeon)."]}}